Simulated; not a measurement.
{"formula": "Y4PdPt3", "space_group": "Pmm2", "property": "plasma frequency and Fermi velocity", "method": {"name": "r²SCAN", "program": "The DFT code and BoltzTraP2 26.3.1", "known_error": "In our tests on 28 metals, its plasma frequencies missed the measured ones by 13% in the median and were mostly too high, most of all in the magnets Fe and FeSn, at 1.7 and 2.6 times the measured."}, "notes": ["BoltzTraP2 interpolated the bands from 1320 irreducible k-points. The sums over the Fermi surface are at 300 K, without spin–orbit coupling. The plasma frequency is Drude's, unscreened. All electrons are taken to have one mean free path λ, which isn't calculated. Correlations that make electrons heavier are left out."], "caution": "The crystal's structure or ground state is in some doubt; see the notes after the results.", "values": {"plasma_frequency_eV": 4.49, "rms_fermi_velocity_1e5_m_per_s": 5.15, "resistivity_times_mean_free_path_1e-16_ohm_m2": 13.5, "lowest_plasma_frequency_eV": 3.14, "highest_plasma_frequency_eV": 5.32, "resistivity_times_mean_free_path_along_best_axis_1e-16_ohm_m2": 9.85, "resistivity_times_mean_free_path_along_worst_axis_1e-16_ohm_m2": 28.3}, "structure": {"cell": {"a": 3.774, "b": 4.48, "c": 10.492}, "sites": [["Y", "1a", 0, 0, 0], ["Y", "1b", 0, 0.5, 0.2735], ["Y", "1c", 0.5, 0, 0.4951], ["Y", "1d", 0.5, 0.5, 0.7729], ["Pd", "1a", 0, 0, 0.7212], ["Pt", "1b", 0, 0.5, 0.5513], ["Pt", "1c", 0.5, 0, 0.2221], ["Pt", "1d", 0.5, 0.5, 0.0467]], "relaxed_in": "r²SCAN", "starting_structure": "a calculated one from the Alexandria database"}, "ground_state": {"method": "r²SCAN", "program": "dft", "energy_above_hull_meV_per_atom": 9, "magnetic_order": "none"}, "notes_on_the_results": {"notes": ["The plasma frequency is 5.32 eV along b, 4.72 along a and 3.14 along c, with a root mean square of 4.49. On their own k-mesh, these sums have 0.65 states per eV and atom at the Fermi level.", "The resistivity times λ is 9.85 × 10⁻¹⁶ Ω m² along b, 11.6 along a and 28.3 along c, with a harmonic mean of 13.5.", "The remaining notes are on the crystal's structure and ground state.", "The crystal lies 9 meV per atom above another structure of this formula, one from OQMD in space group Pm."]}, "run_times": {"this_property": ["r²SCAN single point with band energies (8 atoms, 252 k-points, bands at 90 k-points): 23 s on 4 vCPUs (AMD EPYC).", "r²SCAN single point with band energies, 6 runs (8 atoms, 252 k-points): from 14 s (bands at 210 k-points) to 38 s (bands at 1,320 k-points) on 16 vCPUs (AMD EPYC), summing to 2.5 min.", "BoltzTraP2, band interpolation and Boltzmann transport, 4 runs (8 atoms, 6 bands): from 5 s (90 irreducible k-points) to 12 s (1,320 irreducible k-points) on 4 vCPUs (AMD EPYC), summing to 30 s.", "Together these used 43 vCPU-minutes."]}}